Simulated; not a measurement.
{"formula": "C12H16BN6NaS3", "space_group": "P-1", "property": "refractive index and optical absorption", "method": {"name": "r²SCAN+rVV10 by independent particles, moved to HSE06's gap, without excitons, local fields, phonons or spin–orbit coupling", "program": "dft", "known_error": "In our tests on 54 crystals with direct gaps over 1.2 eV, it missed the refractive index measured below the gap by 3% on average, while Abbe numbers were about a quarter too high, and absorption near the edge was often only half the measured."}, "notes": ["Local fields would lower the index and the absorption most for light polarised perpendicular to its chains.", "Coordinates of k are in the reciprocal axes of the conventional cell.", "The remaining notes are on the crystal's structure and ground state.", "The gap in r²SCAN+rVV10 is typically 20 to 30% too narrow, by our tests."], "structure": {"cell": {"a": 7.905, "b": 9.962, "c": 11.287, "alpha": 78.68, "beta": 83.16, "gamma": 71.61}, "sites": [["Na", "2i", 0.1955, 0.0464, 0.0447], ["B", "2i", 0.2604, 0.8724, 0.7863], ["C", "2i", 0.0389, 0.8016, 0.6769], ["C", "2i", 0.0986, 0.27, 0.4787], ["C", "2i", 0.1499, 0.8417, 0.4847], ["C", "2i", 0.19, 0.1442, 0.7704], ["C", "2i", 0.2053, 0.397, 0.7269], ["C", "2i", 0.2357, 0.5086, 0.0044], ["C", "2i", 0.2415, 0.8848, 0.5564], ["C", "2i", 0.3756, 0.4722, 0.2008], ["C", "2i", 0.4512, 0.1762, 0.693], ["C", "2i", 0.4708, 0.0335, 0.7114], ["C", "2i", 0.4775, 0.2953, 0.0911], ["C", "2i", 0.4952, 0.6345, 0.7385], ["N", "2i", 0.0265, 0.7889, 0.5601], ["N", "2i", 0.174, 0.8598, 0.6748], ["N", "2i", 0.2775, 0.2439, 0.7288], ["N", "2i", 0.309, 0.0144, 0.7585], ["N", "2i", 0.3611, 0.4285, 0.0953], ["N", "2i", 0.4313, 0.7437, 0.8065], ["H", "2i", 0.0386, 0.3174, 0.5586], ["H", "2i", 0.0738, 0.4199, 0.7741], ["H", "2i", 0.1275, 0.35, 0.405], ["H", "2i", 0.1516, 0.4448, -0.0078], ["H", "2i", 0.1599, 0.8711, 0.8746], ["H", "2i", 0.154, 0.8476, 0.3879], ["H", "2i", 0.1543, 0.6079, 0.0343], ["H", "2i", 0.1939, 0.454, 0.6336], ["H", "2i", 0.224, 0.1867, 0.5015], ["H", "2i", 0.2938, 0.4319, 0.7725], ["H", "2i", 0.3072, 0.5334, 0.9186], ["H", "2i", 0.2931, 0.5749, 0.2212], ["H", "2i", 0.3507, 0.9299, 0.5332], ["H", "2i", 0.4122, 0.0568, 0.2987], ["H", "2i", 0.4421, 0.641, 0.6534], ["H", "2i", 0.4553, 0.7643, 0.3387], ["S", "2i", 0.0254, 0.8222, 0.1713], ["S", "2i", 0.093, 0.2477, 0.2048], ["S", "2i", 0.4964, 0.1999, 0.9785]], "relaxed_in": "r²SCAN+rVV10", "starting_structure": "a measured one from the Crystallography Open Database"}, "values": {"refractive_index_at_long_wavelengths": 1.79, "electronic_permittivity": 3.22, "refractive_index_at_589_nm": 1.84, "refractive_index_at_589_nm_by_polarisation": {"at 55° from b": 1.77, "at 36° from b": 1.84, "at 46° from c": 1.91}, "birefringence_at_long_wavelengths": 0.121, "birefringence_at_589_nm": 0.147, "abbe_number": 22, "onset_of_direct_absorption_at_1_per_μm_eV": 4.29, "onset_above_band_gap_eV": 0.08, "onset_of_direct_absorption_at_10_per_μm_eV": 4.58, "direct_absorption_at_589_nm_per_μm": 0, "efficiency_of_an_ideal_solar_cell_0.5_μm_thick_by_direct_absorption_percent": 0.0}, "ground_state": {"method": "r²SCAN+rVV10", "program": "dft", "energy_above_hull_meV_per_atom": 186, "magnetic_order": "none"}, "notes_on_the_results": {"notes": ["Every transition is moved up by 0.76 eV, which makes the least direct gap 4.22 eV, as in HSE06. That is also its band gap, to within 0.02 eV.", "The transition across r²SCAN+rVV10's least direct gap, at a point near k = (−0.11, 0.02, 0.13), is weak: its Kane energy 2|p|²/m is 0.03 eV, as a mean over polarisations. The first transition at that point whose mean Kane energy is 1 eV or more lies 0.57 eV higher.", "Some polarisation reaches 1 per μm at 4.26 eV, and at 4.56 eV all of them do, a spread of 0.30 eV. The first polarisation lies at 42° from c and the last at 56° from a, 68° apart.", "Up to 11 eV, the mean ε₂, smoothed by 0.1 eV, has peaks of 4.5 at 4.9 eV, 3.1 at 7.4 eV and 2.3 at 9.4 eV.", "The onsets share the error of HSE06's gap. In our tests on crystals other than halides to which it gave 4 to 6 eV, HSE06 missed 14 measured band gaps by 0.4 eV on average, nearly always too narrow, and 28 edges of absorption by as much, either way."]}, "run_times": {"this_property": ["HSE06 single point with band energies (78 atoms, 8 k-points, bands at 7 k-points): 45 s on 32 vCPUs (AMD EPYC).", "r²SCAN+rVV10 single point with independent-particle optics (78 atoms, 24 k-points, 12-point k-mesh for the optics, 319 bands, k·p interpolation between the k-points): 69 s on 16 vCPUs (AMD EPYC).", "r²SCAN+rVV10 single point with independent-particle optics (78 atoms, 24 k-points, 1 k-point for the optics, 111 empty bands): 55 s on 16 vCPUs (AMD EPYC).", "Together these used 57 vCPU-minutes."]}}